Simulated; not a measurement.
{"formula": "V4AlC2", "space_group": "Cmcm", "property": "plasma frequency and Fermi velocity", "method": {"name": "r²SCAN", "program": "The DFT code and BoltzTraP2 26.3.1", "known_error": "In our tests on 28 metals, its plasma frequencies missed the measured ones by 13% in the median and were mostly too high, most of all in the magnets Fe and FeSn, at 1.7 and 2.6 times the measured."}, "notes": ["BoltzTraP2 interpolated the bands from 258 irreducible k-points. The sums over the Fermi surface are at 300 K, without spin–orbit coupling. The plasma frequency is Drude's, unscreened. All electrons are taken to have one mean free path λ, which isn't calculated. Correlations that make electrons heavier are left out."], "values": {"plasma_frequency_eV": 3.03, "rms_fermi_velocity_1e5_m_per_s": 2.74, "resistivity_times_mean_free_path_1e-16_ohm_m2": 15.4, "lowest_plasma_frequency_eV": 2.06, "highest_plasma_frequency_eV": 3.85, "resistivity_times_mean_free_path_along_best_axis_1e-16_ohm_m2": 9.63, "resistivity_times_mean_free_path_along_worst_axis_1e-16_ohm_m2": 32.3}, "structure": {"cell": {"a": 3.034, "b": 9.915, "c": 10.487}, "sites": [["V", "4a", 0, 0, 0], ["V", "4c", 0, 0.4067, 0.25], ["V", "8f", 0, 0.2563, 0.6041], ["Al", "4c", 0, 0.1085, 0.25], ["C", "8f", 0, 0.3656, 0.0593]], "relaxed_in": "r²SCAN", "starting_structure": "a calculated one from the Alexandria database"}, "ground_state": {"method": "r²SCAN", "program": "dft", "energy_above_hull_meV_per_atom": 101, "magnetic_order": "none"}, "notes_on_the_results": {"notes": ["The plasma frequency is 3.85 eV along a, 2.90 along c and 2.06 along b, with a root mean square of 3.03. On their own k-mesh, these sums have 0.52 states per eV and atom at the Fermi level.", "The resistivity times λ is 9.63 × 10⁻¹⁶ Ω m² along a, 16.8 along c and 32.3 along b, with a harmonic mean of 15.4."]}, "run_times": {"this_property": ["r²SCAN single point with band energies, 3 runs (14 atoms, 324 k-points): from 9 s (bands at 96 k-points) to 35 s (bands at 320 k-points) on 16 vCPUs (AMD EPYC), summing to 58 s.", "BoltzTraP2, band interpolation and Boltzmann transport, 2 runs (14 atoms, 9 bands): 3 s (96 irreducible k-points) and 5 s (258 irreducible k-points) on 4 vCPUs (AMD EPYC).", "Together these used 16 vCPU-minutes."]}}